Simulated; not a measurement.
{"formula": "BiCuSe2", "space_group": "Pnma", "property": "spin–orbit splittings at the band edges", "method": {"name": "r²SCAN with spin–orbit coupling", "program": "dft", "known_error": "In our tests on 11 semiconductors with no atom heavier than tellurium, r²SCAN's split-off energies were typically 5% under the measured ones (in Carrier and Wei, arXiv:cond-mat/0403409), while its gaps are usually too narrow, and its spin splittings have had only one test against measurement (Sakano et al., arXiv:1205.3005)."}, "notes": ["The bands, and so the gap, were made self-consistent with spin–orbit coupling, with no atom moved.", "The crystal has an inversion, which with time reversal keeps every level twofold, so no band's spins are split.", "Coordinates of k are in the reciprocal axes of the conventional cell.", "The remaining notes are on the crystal's structure and ground state.", "The ground state's band edges weren't searched for again with spin–orbit coupling, so its gap with that may be too wide. The ground state's two gaps alone don't show whether spin–orbit coupling has inverted the bands.", "r²SCAN+rVV10 puts Cu's and Ag's filled d levels too high, so such a compound's gap is typically 0.6 to 1.1 eV too narrow, and can close.", "With spin–orbit coupling a gap in r²SCAN+rVV10 is usually too narrow, unless the bands are inverted, so it needn't be nearer the real one than the gap without."], "caution": "Some of these results are doubtful; see the notes after them.", "values": {"r²SCAN_gap_without_the_coupling_eV": 0.54, "r²SCAN_gap_with_the_coupling_eV": 0.37, "valence_top_at": "zone-boundary point k = (0, 0, 0.5)", "conduction_bottom_at": "near k = (0.27, 0, 0)", "valence_spin_splitting_meV": 0, "valence_spin_splitting_coefficient_α_eV_Å": 0, "conduction_spin_splitting_meV": 0, "conduction_spin_splitting_coefficient_α_eV_Å": 0}, "structure": {"cell": {"a": 6.484, "b": 4.082, "c": 14.851}, "sites": [["Bi", "4c", 0.2299, 0.25, 0.0572], ["Cu", "4c", 0.2485, 0.25, 0.8289], ["Se", "4c", 0.1347, 0.25, 0.4002], ["Se", "4c", 0.3812, 0.25, 0.6774]], "relaxed_in": "r²SCAN+rVV10", "starting_structure": "a calculated one from the Open Quantum Materials Database"}, "ground_state": {"method": "r²SCAN+rVV10", "program": "dft", "energy_above_hull_meV_per_atom": 26, "magnetic_order": "none"}, "notes_on_the_results": {"notes": ["In so narrow a gap the coupling may have inverted the bands, which this calculation doesn't check.", "Without the coupling, neither edge is a threefold level that lies clear of the other bands, so no split-off energy is given.", "The remaining notes are on the crystal's structure and ground state.", "Learned potentials relaxed some other structures of this formula and put them higher, and DFT didn't calculate them, so one may still be lower."]}, "run_times": {"this_property": ["r²SCAN single point, 2 runs (16 atoms): 14 s (24 k-points) and 27 s (100 k-points) on 4 vCPUs (AMD EPYC).", "r²SCAN single point with band energies, 2 runs (16 atoms, 64 k-points): 12 s (bands at 27 k-points) and 23 s (bands at 95 k-points) on 16 vCPUs (AMD EPYC).", "r²SCAN single point with band energies (16 atoms, 64 k-points, bands at 6 k-points): 31 s on 4 vCPUs (AMD EPYC).", "r²SCAN+SOC single point with band energies (16 atoms, 48 k-points, with a search for the band edges over many further k-points): 34 s on 16 vCPUs (AMD EPYC).", "Together these used 23 vCPU-minutes."]}}